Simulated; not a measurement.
{"formula": "Na2CeSbS4", "space_group": "P2/m", "property": "orbital make-up of the electronic states", "method": {"name": "r²SCAN, with Löwdin's projections of the states", "program": "our DFT code", "known_error": "In our tests on 61 crystals, our DFT code and VASP agreed within 0.05 eV on a centre and 1 point on a share nine times in ten, but another choice of orbitals often changes a share by 10 to 60% of itself, and typically moves a centre by 0.1 eV, or by 0.3 for an early metal's d and 0.7 for a metal's p."}, "notes": ["Our DFT code projects the states on free atoms' orbitals, made orthogonal by Löwdin's method, and our own script averages over energy, so counts and shares are approximate.", "A shell's centre is the mean energy of the middle 80% of its filled states, over all its element's atoms, and its marks are the means around their 10% and 90% points. Its count includes its share of the bonds, so a formally empty shell has one too.", "Energies are from the valence-band top, and states are counted down to −12 eV, or −17 for Ce 5d, Sb 5s, Sb 5p and S 3p. A shell may have gaps between its marks, so its centre is a mean and needn't be a level. Weight in a distant band can pull a mark far out, and the centre too.", "The shares of the highest filled and the lowest empty state are means over any states that are degenerate with them. Those within 0.3 eV can differ, since a flatter band nearby can outweigh that state.", "The rest of the states lies in shells that aren't named, such as most elements' outer s, or in no orbital, as between the atoms. Most metals' empty p shells aren't projected on, so their neighbours' counts and shares take in part of that weight.", "The d shell of Ce is wide enough to take in part of the neighbours' states, so its weight in the filled states can be too high.", "These states are calculated without spin–orbit coupling, which would split Ce 4f and Sb 5p.", "The remaining notes are on the crystal's structure and ground state.", "r²SCAN leaves the 4f electron of trivalent Ce at the Fermi level, which can make an insulator a metal. A partly filled 4f shell has several states in r²SCAN, and a calculation can end in one that is up to 0.1 eV per atom above the lowest.", "Beside the open 4f shell of trivalent Ce, Eu or Yb, the gap in r²SCAN usually opens at the 4f levels, and was 4 to 8 times too narrow in our tests on five oxides.", "r²SCAN can choose the wrong magnetic order, or give one to a crystal that really has none."], "caution": "The crystal's structure or ground state is in some doubt; see the notes after the results.", "structure": {"cell": {"a": 7.037, "b": 4.072, "c": 7.071, "beta": 109.45}, "sites": [["Na", "1a", 0, 0, 0], ["Na", "1f", 0, 0.5, 0.5], ["Ce", "1e", 0.5, 0.5, 0], ["Sb", "1g", 0.5, 0, 0.5], ["S", "2m", 0.2658, 0, 0.747], ["S", "2n", 0.2675, 0.5, 0.2624]], "relaxed_in": "r²SCAN", "starting_structure": "a calculated one from the Alexandria database"}, "values": {"filled_shells": {"Ce 5d": {"electrons_per_atom": 1.8, "centre_eV": null, "lower_mark_eV": null, "upper_mark_eV": -2.3}, "Ce 4f": {"electrons_per_atom": 1.2, "centre_eV": -0.31, "lower_mark_eV": -2.6, "upper_mark_eV": 0.0}, "Sb 5s": {"electrons_per_atom": 1.9, "centre_eV": -8.9, "lower_mark_eV": -13.8, "upper_mark_eV": -1.6}, "Sb 5p": {"electrons_per_atom": 2.2, "centre_eV": null, "lower_mark_eV": null, "upper_mark_eV": -4.0}, "S 3p": {"electrons_per_atom": 4.8, "centre_eV": -3.34, "lower_mark_eV": -5.1, "upper_mark_eV": -2.2}}, "shares_within_0.3_eV_of_the_valence_band_top_percent": {"Ce 4f": 99}, "shares_within_0.3_eV_of_the_conduction_band_bottom_percent": {"Sb 5p": 51, "S 3p": 15, "Ce 4f": 12, "Ce 5d": 1, "the rest": 20}, "shares_of_the_highest_filled_state_percent": {"Ce 4f": 99}, "shares_of_the_lowest_empty_state_percent": {"Sb 5p": 51, "Ce 4f": 14, "S 3p": 10, "the rest": 25}}, "ground_state": {"method": "r²SCAN", "program": "our DFT code", "energy_above_hull_meV_per_atom": 33, "magnetic_order": "antiferromagnetic", "kind_of_order_is_decided_in_this_method": false}, "notes_on_the_results": {"notes": ["Part of Ce 5d lies far down, among the s bands, which pull its lower mark down to −13.2 eV, and can pull its centre too, which comes out at −4.82 eV, so neither is given as a value.", "Part of Sb 5p lies far down, among the s bands, which pull its lower mark down to −12.5 eV, and can pull its centre too, which comes out at −5.62 eV, so neither is given as a value.", "The remaining notes are on the crystal's structure and ground state.", "The magnetic order is undecided, since the lowest states are too close to rank with confidence.", "The gap depends on the order: in r²SCAN and on the same k-points, another state, with a net moment of 1.0 μB per formula unit, has a gap that is 0.06 eV narrower."]}, "run_times": {"this_property": ["Our DFT code, r²SCAN single point with density of states (16 atoms, 100 k-points, 567-point k-mesh for the density of states, spin-polarised): 64 s on 16 vCPUs (Intel Xeon)."]}}